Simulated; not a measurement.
{"material": "amorphous Ni₇₀W₂₁P₉", "family": "amorphous metals", "design": {"base": "Ni", "second": "P", "second_percent": 9, "third": "W", "third_percent": 21, "fourth": null, "fourth_percent": 0}, "nominal_atomic_percent": {"Ni": 70.0, "P": 9.0, "W": 21.0}, "method": "One cell of this glass, which learned potentials quenched from the melt and DFT then relaxed. One cell's values scatter about the glass's. So fast a quench leaves more disorder than a real glass has, and the composition may really crystallise or unmix. VASP then calculated the cells in r²SCAN at one k-point, with collinear spin from a ferromagnetic start. A cell counts as relaxed if no force is over 0.15 eV/Å. For the moduli, our DFT code relaxed the atoms of this cell further, to a tolerance of 0.01 eV/Å, in r²SCAN at one k-point, at VASP's volume and with spin treated as in VASP. No atom moved by more than 0.05 Å. Our DFT code then relaxed the atoms again under each of six strains, at ±1%. A cell gives no moduli if an atom then moves by over 0.15 Å. One k-point is coarse for a metal, so a finer mesh could move the moduli either way. The moduli are Voigt's averages, an upper bound. Neighbours are counted within the mean of their solid-angle shells (but within 0.4 Å of the sum of their covalent radii for a pair of B or P with B, Si, P or Ge), and their means are over the atoms. The mean bond length averages each kind of bond's median. The formation energy is from the elements' crystals and molecules, whose runs had their own cutoff and k-meshes, with no correction.", "check_against_measurements": {"summary": "Against measurements on amorphous metals, this method's mean error, and its root-mean-square error in a change, were: density 3% high and 9% (31 cases); Young's modulus 9% low and 17% (58 cases, and 2 with no value). Over amorphous materials of all sorts, they were 1% high and 2% for 50 bond lengths, and 1% high and 13% for 53 coordination numbers. No formation energy or thermal conductivity was compared. Magnetisations were compared almost only for alloys rich in Fe, Co and Ni. The spins start parallel, so a dilute alloy can keep a moment here and really be no ferromagnet, as Co₄₅Y₅₅ did, with 0.12 T. Moduli for which DFT relaxed the atoms under strain, as here, weren't compared with measurements. In those that were, a learned potential proposed how the atoms shift, which relaxes them less fully, and so gives stiffer values. So this record's method is probably further below measured moduli, on average, than that comparison shows.", "properties": {"density": {"bar": "missed, with an error in a change of 9%, against a bar of 5.5% and 80% for predicting no change", "least_change_taken_as_resolved": "10%"}, "Young's modulus": {"bar": "unchecked", "least_change_taken_as_resolved": "22%"}}}, "atoms_in_the_cell": {"Ni": 69, "P": 8, "W": 21}, "density_g_per_cm3": 11.798, "youngs_modulus_gpa": 131.177, "mean_coordination": 12.143, "mean_bond_length_angstrom": 2.538, "formation_energy_ev_per_atom": -0.008, "bulk_modulus_gpa": 235.09, "shear_modulus_gpa": 46.616, "failures": [], "structure_from_the_learned_potential": {"cubic_cell_side_angstrom": 10.486, "positions_angstrom": {"Ni": [[6.678, 4.568, 0.768], [2.403, 10.319, 3.224], [7.418, 1.673, 0.433], [6.564, 9.194, 4.223], [1.286, 5.828, 5.232], [2.95, 4.53, 1.623], [9.977, 2.76, 4.546], [2.974, 5.847, 8.197], [9.103, 8.401, 1.079], [4.435, 3.795, 7.465], [0.035, 1.191, 6.646], [7.067, 3.986, 7.187], [1.493, 4.895, 10.011], [4.784, 10.321, 8.12], [7.065, 0.676, 8.477], [3.5, 5.192, 3.888], [2.752, 10.01, 9.557], [3.832, 0.461, 1.018], [3.701, 6.135, 6.027], [8.337, 9.767, 2.813], [0.422, 9.181, 2.329], [8.718, 9.608, 7.276], [4.04, 7.946, 8.703], [1.45, 0.584, 1.107], [8.209, 7.353, 3.82], [8.173, 3.125, 9.283], [10.29, 3.153, 8.229], [6.467, 10.055, 6.401], [2.199, 3.491, 8.232], [2.754, 3.938, 5.826], [1.71, 1.722, 4.704], [0.673, 9.655, 7.819], [4.768, 2.704, 0.916], [8.745, 6.067, 1.748], [2.882, 2.242, 2.585], [5.057, 8.924, 0.246], [0.217, 7.567, 3.899], [1.442, 4.015, 3.705], [9.498, 4.528, 6.322], [0.405, 9.507, 10.32], [1.816, 7.632, 6.7], [7.595, 5.671, 5.453], [0.369, 4.615, 1.605], [10.171, 2.648, 0.107], [6.233, 1.094, 4.367], [6.398, 2.712, 2.664], [7.723, 6.983, 10.189], [7.303, 7.858, 6.173], [4.542, 9.068, 2.827], [8.141, 6.204, 7.854], [0.477, 2.305, 2.346], [9.169, 9.275, 4.948], [1.281, 1.3, 8.997], [7.539, 9.658, 10.359], [10.312, 0.519, 3.709], [6.923, 5.234, 3.133], [5.426, 6.574, 10.083], [5.914, 2.858, 9.151], [3.002, 6.578, 0.069], [4.778, 8.265, 6.466], [9.474, 0.58, 1.21], [4.118, 2.379, 4.658], [6.229, 0.115, 1.894], [1.629, 7.83, 9.117], [7.649, 3.323, 4.778], [5.673, 6.107, 7.451], [1.816, 6.387, 2.565], [3.819, 1.82, 9.208], [8.328, 0.966, 5.519]], "P": [[2.879, 9.38, 7.43], [8.383, 2.193, 7.277], [4.978, 4.288, 2.506], [8.246, 1.417, 3.338], [6.737, 5.036, 9.141], [4.497, 0.84, 3.059], [0.814, 3.263, 6.26], [5.592, 0.616, 10.162]], "W": [[8.712, 3.405, 2.026], [2.813, 7.819, 4.29], [0.475, 5.776, 7.969], [2.888, 1.445, 6.881], [5.452, 4.387, 5.224], [5.705, 1.871, 6.649], [2.554, 8.714, 1.238], [4.503, 6.629, 1.97], [9.415, 0.702, 9.169], [9.615, 5.206, 3.893], [2.148, 2.689, 0.289], [4.099, 10.252, 5.262], [4.135, 4.457, 9.814], [6.766, 7.908, 1.871], [9.361, 5.055, 10.004], [5.559, 7.026, 4.452], [0.454, 6.961, 0.621], [6.53, 8.462, 8.417], [1.147, 9.714, 5.322], [9.537, 8.023, 8.922], [9.747, 7.256, 6.148]]}}, "structure_relaxed_by_dft": {"cubic_cell_side_angstrom": 10.472, "positions_angstrom": {"Ni": [[6.731, 4.513, 0.728], [2.375, 10.304, 3.247], [7.397, 1.71, 0.443], [6.558, 9.241, 4.206], [1.265, 5.827, 5.233], [2.962, 4.516, 1.621], [9.983, 2.786, 4.575], [2.92, 5.824, 8.145], [9.127, 8.331, 1.027], [4.461, 3.913, 7.437], [10.458, 1.191, 6.676], [7.092, 3.92, 7.104], [1.539, 4.905, 9.995], [4.784, 10.25, 8.152], [7.055, 0.685, 8.487], [3.498, 5.149, 3.899], [2.772, 9.946, 9.569], [3.835, 0.482, 1.026], [3.738, 6.126, 5.999], [8.347, 9.65, 2.733], [0.376, 9.186, 2.362], [8.728, 9.634, 7.201], [4.057, 7.889, 8.655], [1.449, 0.578, 1.107], [8.183, 7.346, 3.794], [8.173, 3.08, 9.213], [10.324, 3.155, 8.252], [6.453, 10.084, 6.397], [2.264, 3.427, 8.26], [2.748, 3.937, 5.876], [1.652, 1.701, 4.712], [0.672, 9.63, 7.813], [4.718, 2.76, 0.943], [8.789, 6.069, 1.749], [2.821, 2.211, 2.589], [5.027, 8.906, 0.251], [0.21, 7.554, 3.884], [1.451, 3.996, 3.715], [9.518, 4.588, 6.328], [0.413, 9.492, 10.319], [1.864, 7.602, 6.689], [7.582, 5.669, 5.423], [0.399, 4.571, 1.599], [10.135, 2.633, 0.122], [6.175, 1.223, 4.432], [6.403, 2.774, 2.665], [7.728, 6.92, 10.176], [7.319, 7.87, 6.148], [4.549, 9.111, 2.798], [8.14, 6.2, 7.804], [0.46, 2.276, 2.368], [9.126, 9.249, 4.875], [1.289, 1.257, 9.025], [7.525, 9.623, 10.373], [10.234, 0.533, 3.727], [6.939, 5.3, 3.086], [5.452, 6.585, 10.079], [5.907, 2.891, 9.161], [3.049, 6.621, 0.011], [4.789, 8.25, 6.441], [9.449, 0.569, 1.224], [4.014, 2.365, 4.688], [6.255, 0.162, 1.948], [1.638, 7.834, 9.095], [7.708, 3.352, 4.708], [5.685, 6.102, 7.425], [1.766, 6.302, 2.624], [3.842, 1.78, 9.234], [8.339, 0.971, 5.42]], "P": [[2.884, 9.366, 7.388], [8.387, 2.108, 7.247], [5.002, 4.37, 2.478], [8.095, 1.3, 3.205], [6.76, 5.022, 9.078], [4.482, 0.894, 3.074], [0.816, 3.263, 6.294], [5.598, 0.614, 10.156]], "W": [[8.725, 3.399, 2.068], [2.821, 7.827, 4.257], [0.416, 5.84, 8.038], [2.835, 1.347, 6.881], [5.492, 4.339, 5.154], [5.484, 1.84, 6.757], [2.524, 8.682, 1.315], [4.43, 6.678, 2.003], [9.413, 0.679, 9.177], [9.594, 5.214, 3.892], [2.135, 2.696, 0.296], [4.125, 10.217, 5.231], [4.144, 4.5, 9.786], [6.74, 7.887, 1.848], [9.355, 5.007, 9.998], [5.548, 7.044, 4.428], [0.525, 6.918, 0.63], [6.545, 8.438, 8.389], [1.119, 9.694, 5.337], [9.519, 8.015, 8.926], [9.778, 7.335, 6.166]]}}, "run_times": ["tight r²SCAN relaxation in our DFT code, 6 runs (98 to 102 atoms): 30 to 176 s each on 16 vCPUs (AMD EPYC, Intel Xeon).", "r²SCAN relaxations in our DFT code at a strain of each sign, 31 runs (98 to 102 atoms): 49 to 387 s each on 16 vCPUs (AMD EPYC, Intel Xeon)."]}